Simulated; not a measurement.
{"defect": "a dangling bond on Si, backed by three O", "passivant": "Cl", "place": "4.3 Å into the amorphous SiO₂ from interface 2, Si(110) under SiO₂", "stack": "SiO₂ on Si(110)", "series": ["one dangling bond's passivants (at H127, a dangling bond on Si, backed by three O) in a stack of SiO₂ on Si(110), by the passivant", "Cl on the dangling bonds in a stack of SiO₂ on Si(110)", "Cl, at the dangling bond that H127 leaves in a stack of SiO₂ on Si(110), and in stacks of the same bonding, by the channel's share of Ge"], "model": "The clean cell has 231 atoms and is 10.9 × 11.5 Å in the plane. It repeats 19 Å of Si and 12 Å of amorphous SiO₂, with no vacuum. In the plane the Si has r²SCAN's lattice constant (a = 5.444 Å). The film is one small, fully bonded network of about 2.3 g/cm³, which stands in for the glass. The channel's atoms with one, two and three bonds to O number 10, 1 and 0 at interface 1, and 10, 0 and 0 at interface 2. The cell is one of 48 networks that were annealed by switching bonds under a model of springs, with six H atoms on chosen sorts of site. The learned potential PET-MAD relaxed the lowest, and r²SCAN chose among eight for a low energy, a clean gap, a small field in the channel and a usual density. The cell was aged until 47 anneals and pushes with PET-MAD proposed nothing that r²SCAN put 0.01 eV lower. r²SCAN then relaxed its atoms and its period. A real interface has many local structures, and this is only one.", "method": "Plane-wave PAW DFT in our DFT code, with waves that fade out about a cutoff of 510 eV and end at 561, the one k-point (¼, ¼, ¼) and 0.01 eV of Gaussian smearing. The meta-GGA r²SCAN and the screened hybrid HSE06 each relaxed all the atoms, at a fixed lattice. The learned potential PET-MAD, which knows no charge, relaxed 22 starts of the bare defect and 40 with the passivant, and proposed their forms. Rough neutral single points, and then the relaxed states' orbitals, suggested which charges could be stable with the Fermi level between about -1.6 and 2.7 eV on HSE06's scale below. No charge past ±4 was tried, nor past ±2 in a cell that differs from the clean one only by an O atom or an added H. r²SCAN relaxed the likeliest forms, and any that were built by rule, with the charge +1, 0 or −1 when bare and 0 with the passivant. In each charge that the passivated one held, it also relaxed any new form among the lowest two that another learned potential found from those forms and 32 or more distortions. For the passivated defect that search had two rounds, whose starts and forms are counted together, repeats included. The second had more and other distortions, and handed up to twice as many forms to r²SCAN. HSE06 relaxed the lowest of them, and further starts. Each charge's lowest state was then solved again with a free spin and a search for lower electronic states. A charge counts only if it stays at the defect, and its periodic images are removed by this study's own solution of Komsa and Pasquarello's model for layered dielectrics. The single points are only of the charges that HSE06 holds. So small a cell can't show a shallow level. A layer's band edges are calculated apart, in the same functional on a k-mesh, and lined up by the potential at its inner atoms. They are the bulk material's, and lack a thin layer's confinement, though a monolayer's are those of the lone sheet. A crystal's have r²SCAN's shift from spin–orbit coupling, which nothing else has, and a glass's lie in the tails of its bands. No energy has vibrations or temperature.", "known_errors": "Against 10 measured activation energies of H₂'s reaction with dangling bonds and of the H's loss, with zero-point terms, HSE06 was 0.35 eV off on average (16% of their size). That missed our marks, but beat predicting no change between like cases. The others' mean misses were: HISS 0.36 eV (17%), r²SCAN 0.39 eV (18%). At the Si and Ge of a channel, its barriers counted from H₂ in the gas were on average 0.33 eV too low (21%), and its energies to free an H atom 0.48 eV too high (18%). Some of the measured barriers count from H₂ dissolved in the oxide, which could move that first error by 0.1 eV (6%) either way. Those are all in Si, SiGe, SiC or SiO₂, and no other material's, passivant's or step's energy was checked. r²SCAN's anharmonic X–H stretches were on average 2.6% from 12 measured ones, some of them on free surfaces. That failed our check, as it did no better between like cases than predicting no change. Against 10 measured levels of dangling bonds at Si and SiC under SiO₂, HSE06 was 0.58 eV off on average (28% of the gap). That failed our check, as it did no better between like cases than predicting no change. On Si its +1/0 levels were on average 0.31 eV too low (28%), and its 0/−1 levels 0.13 eV too high (12%). On SiC those of a C adatom over a second-layer C, which may not be the measured centre, were 2.01 eV too high (62%). Against 46 measured levels of main-group defects in bulk crystals, placed in the middle of such stacks' channels, HSE06 gave a value for 43, and was 0.13 eV off on average (7% of the gap). That missed our marks, but beat predicting no change between like cases. Against 24 measured levels of transition metals placed likewise, HSE06 was 0.18 eV off on average (13% of the gap). That passed our check. Against 9 measured levels in insulators, which are less surely assigned, HSE06 gave a value for 7, and was 0.54 eV off on average (8% of the insulator's calculated gap), mostly too low. That missed our marks, but beat predicting no change between like cases. Against 36 measured valence offsets at insulators, HSE06 was 0.73 eV off on average (36% of their size), mostly too low. That missed our marks, but beat predicting no change between like cases. HSE06's isotropic hyperfine couplings were a median of 22% from 9 measured ones. That missed our marks, but beat predicting no change between like cases. This stack's HSE06 barrier for holes from Si into amorphous SiO₂, as a mean over its interfaces, is 0.91 eV (20%) under the median of 4 laboratories' measurements. This stack's HSE06 barrier for electrons from the valence edge of Si into amorphous SiO₂, as a mean over its interfaces, is 0.33 eV (8%) under the median of 2 laboratories' measurements. A 4×4 k-mesh moved r²SCAN's formation energies of seven defects by up to 0.03 eV (about 1%) in a stack on Si that is 12 Å wide, and a Si vacancy's by 0.18 eV (about 5%) in one of 11 Å. The search for forms had one round unless the method says two, and it can miss a lower one, above all in a glass. After one round, a harder search put some charge over 0.1 eV lower in r²SCAN in 18 of 70 random defects, by 0.55 eV on average (19% of those formation energies) and up to 1.3. After two, a third round did so in 8 of 50 others, by 0.47 eV on average (23% of those formation energies) and up to 1.0. A state with fewer than two unpaired electrons had our DFT code's light search for lower electronic states, and its standard one lowered none of 180 such states. In 139 defects, VASP's r²SCAN levels on the same structures differed by 0.02 eV on average (0.8% of the first layer's HSE06 gap). In 73 cases drawn at random, a wider search from another seed found a passivated form over 0.1 eV lower in r²SCAN for 21, by up to 3.44 eV (74% of its binding energy). In 69 cases, VASP's r²SCAN binding energy on the same structures differed by 0.03 eV on average (0.5%).", "notes": ["The stack was built round an H atom at this site, so a larger passivant may have less room than one that was there as the insulator grew.", "In each charge the search preferred forms in which the passivant stays as a cap on that atom. One with other bonds can be lower.", "Bare: The defect may have further levels in its own layer's wider gap, since a charge whose orbital lies in the bands of Si can't be kept on it here.", "Bare: At a level outside the gap of Si, one of the two charges would in time give its carrier to those bands. It stays at the defect here, since this thin cell's gap is wider or its own atoms hold it.", "With the passivant: No other charge was run, as no form had an orbital at the defect that could take one in that range. This cell can't show a shallow level.", "With the passivant: The defect may have further levels in its own layer's wider gap, since a charge whose orbital lies in the bands of Si can't be kept on it here.", "Bare: In a separate study of the same states, a cell of twice the area moved HSE06's level +1/0 by -0.12 eV (10% of the gap). So the levels aren't converged to better than that."], "conventions": "Edges, levels and orbitals count from each functional's own valence edge of Si, where that layer comes nearest to the bare defect. A built-in field makes that edge vary with depth, which moves any energy that changes the charge. A binding energy is what it takes to remove the passivant, and a reaction energy is negative where passivation gives energy off. An energy at an edge or at mid-gap has the Fermi level there in Si, and each defect in its lowest held charge. Atoms keep their numbers in the clean stack, added ones follow those, and z runs across the layers. Each near atom is at its periodic image nearest the defect, so a bond may cross the cell's edge. An IAO charge is an atom's charge in our DFT code's intrinsic atomic orbitals.", "band_edges_eV": {"HSE06": {"Si": {"valence": 0.0, "conduction": 1.13}, "amorphous SiO₂": {"valence": -3.59, "conduction": 3.88}}, "HISS": {"Si": {"valence": 0.0, "conduction": 1.41}, "amorphous SiO₂": {"valence": -4.09, "conduction": 4.46}}, "TASK": {"Si": {"valence": 0.0, "conduction": 1.0}, "amorphous SiO₂": {"valence": -3.37, "conduction": 5.13}}, "r²SCAN": {"Si": {"valence": 0.0, "conduction": 0.76}, "amorphous SiO₂": {"valence": -3.01, "conduction": 3.35}}, "G₀W₀ from HSE06, in the bulk crystal, on HSE06's scale, with no like correction to the defect's levels": {"known_error": "G₀W₀'s edges aren't shown to be better than the hybrids'. It has no vertex terms or vibrations, its gap of Si is 1.41 eV, or 26% over the 1.12 measured at room temperature, and a start from r²SCAN made seven crystals' gaps 6 to 15% narrower.", "Si": {"valence": -0.55, "conduction": 0.86}}}, "binding_energy_eV": {"against a free Cl atom": {"with both in charge 0": {"HSE06": 4.67, "HISS": 4.76, "r²SCAN": 4.82}, "at the valence edge": {"HSE06": 3.82, "HISS": 3.68, "r²SCAN": 4.28}, "at mid-gap": {"HSE06": 4.39, "HISS": 4.38, "r²SCAN": 4.66}, "at the conduction edge": {"HSE06": 4.67, "HISS": 4.76, "r²SCAN": 4.82}}}, "reaction_energy_at_mid-gap_eV": {"exchanging atoms with Cl₂ molecules": {"HSE06": -3.08, "HISS": -3.18, "r²SCAN": -3.36}, "from HCl, giving off 1/2 H₂": {"HSE06": -2.1, "HISS": -2.16, "r²SCAN": -2.39}}, "effect on the gap of Si": {"bare, it has a deep level in the gap; with the passivant, it is neutral across the gap": ["HSE06", "HISS", "r²SCAN"]}, "lowest_held_charges_as_the_Fermi_level_rises_through_that_gap": {"bare": {"HSE06": ["+1", "0"], "HISS": ["+1", "0"], "TASK": ["0"], "r²SCAN": ["+1", "0"]}, "passivated": {"HSE06": ["0"], "HISS": ["0"], "r²SCAN": ["0"]}}, "charge_transition_levels_eV": {"bare": {"0/−1": {"HSE06": 2.01, "HISS": 2.4, "TASK": 2.06}}, "passivated": "No deep level was found."}, "agreement_of_the_functionals": {"spread_of_the_binding_energy_at_mid-gap": "0.28 eV, or 6% of HSE06's binding energy", "all_give_the_reaction_with_the_elements_one_sign": true, "all_give_one_effect_on_the_gap": true}, "bare_at_mid-gap_in_HSE06": [{"charge": "+1", "net_spin_moment_mu_B": 0, "atoms": [{"atom": "Si126", "bonds_angstrom": {"O208": 1.567, "O204": 1.585, "O172": 1.592, "O168": 1.815}, "bond_angles_degrees": [102.0, 105.3, 109.4, 112.0, 113.8, 114.4], "iao_charge": 1.84, "iao_charge_in_the_clean_stack": 1.58}], "new_bonds_angstrom": {"Si126–O168": 1.81}, "largest_move_of_a_host_atom_angstrom": {"within 5 Å": 1.83, "beyond": 0.72}, "included_correction_for_periodic_images_eV": 0.11}], "passivated_in_HSE06": [{"charge": "0", "net_spin_moment_mu_B": 0, "atoms": [{"atom": "Cl232", "bonds_angstrom": {"Si126": 2.006}, "iao_charge": -0.27}, {"atom": "Si126", "bonds_angstrom": {"O208": 1.582, "O172": 1.596, "O204": 1.616, "Cl232": 2.006}, "bond_angles_degrees": [105.8, 108.6, 109.5, 110.0, 110.6, 112.1], "iao_charge": 1.68, "iao_charge_in_the_clean_stack": 1.58}], "new_bonds_angstrom": {"Si126–Cl232": 2.01}, "largest_move_of_a_host_atom_angstrom": {"within 5 Å": 0.55, "beyond": 0.21}, "included_correction_for_periodic_images_eV": 0.0, "near_atoms_angstrom": {"Si126": [0.34, -0.87, 0.36], "Cl232": [-0.34, 0.87, -0.36], "O208": [-0.9, -1.77, 0.77], "O172": [1.16, -0.63, 1.7], "O204": [1.22, -1.64, -0.76], "O194": [0.61, -0.49, -3.0], "Si139": [0.82, -1.9, -2.31], "O164": [1.75, 2.75, 1.0], "Si147": [-2.34, -2.44, 0.67], "Si143": [2.58, -0.76, 2.42], "O210": [-0.59, -2.7, -2.41], "O196": [-2.63, 1.49, 2.13], "O218": [-0.45, 2.84, 2.45], "O206": [-1.11, 3.28, -1.73], "Si132": [1.28, 0.77, -3.73], "O162": [-3.17, 2.61, -0.24], "O180": [0.17, 1.94, -3.72], "O199": [3.32, -2.14, 2.04], "Si158": [-2.57, 3.73, -1.21]}}], "run_times": ["r²SCAN relaxation in our DFT code, 10 runs (230 to 231 atoms): 48 to 317 s each on 16 vCPUs (AMD EPYC, Intel Xeon 6975P-C).", "search of the defect's forms with the learned potential PET-MAD, 3 runs (230 to 231 atoms): 193 to 282 s each on 16 vCPUs (AMD EPYC, Intel Xeon).", "r²SCAN single point with a search for lower states in our DFT code, 6 runs (230 to 231 atoms): 91 to 881 s each on 16 vCPUs (AMD EPYC, Intel Xeon).", "r²SCAN rough single points on the proposed forms in our DFT code, 4 runs (230 to 231 atoms): 18 to 89 s each on 16 vCPUs (AMD EPYC, Intel Xeon).", "HSE06 relaxation in our DFT code, 2 runs (231 atoms): 241 to 521 s each on 16 vCPUs (AMD EPYC, Intel Xeon).", "HSE06 single point with a search for lower states in our DFT code (231 atoms): 36 s on one H100.", "HSE06 relaxation in our DFT code, 2 runs (230 atoms): 18 to 32 s each on one H200.", "HSE06 relaxation in our DFT code (230 atoms): 23 s on one H100.", "HSE06 single point with a search for lower states in our DFT code, 3 runs (230 atoms): 27 to 85 s each on one H200.", "HISS single point with a search for lower states in our DFT code, 3 runs (230 atoms): 47 to 67 s each on one H200.", "HISS single point with a search for lower states in our DFT code (231 atoms): 59 s on one H100.", "TASK single point with a search for lower states in our DFT code, 4 runs (230 to 231 atoms): 84 to 429 s each on 16 vCPUs (AMD EPYC).", "relaxations with a learned potential, and not DFT, 2 runs (231 atoms): 5 to 9 s each on one shared H100.", "HSE06 single point with a search for lower states in our DFT code (231 atoms): 617 s on 32 vCPUs (Intel Xeon).", "HISS single point with a search for lower states in our DFT code (231 atoms): 2,587 s on 32 vCPUs (Intel Xeon)."]}